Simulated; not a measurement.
{"formula": "Ca4Ta2O9", "space_group": "P2_1/c", "property": "point defect", "of": {"defect": "Li on Ca's site", "site": ["Ca", "4e", 0.3773, 0.0183, 0.0715]}, "method": {"name": "HSE06 supercell at one k-point, with the atoms held where r²SCAN left them after a search in PBEsol, and corrected for its size", "program": "VASP 6.6.1, with our DFT code for the band gap and the permittivities, and pydefect 0.10.1 for the correction", "known_error": "Only two deep acceptors' levels were checked, which were 0.06 and 0.13 eV deeper than measured; it binds localised holes less deeply than our study in r²SCAN, by up to 2 eV in the widest gaps."}, "notes": ["This Li has no valence electron left to give once the defect's charge is −1, so at +1 the further holes are on the host's atoms. Only the nearest neighbours are listed, so longer bonds may be left out.", "In such a compound of Ta, HSE06's gap may be too wide as well as too narrow, and the levels' depths err with it.", "The remaining notes are on the crystal's structure and ground state.", "In a wide-gap oxide of Ti, V, Nb, Ta, Mo or W, the gap in r²SCAN is typically 0 to 15% below the measured edge of absorption, by our tests."], "caution": "Some of these results are doubtful; see the notes after them.", "values": {"host_band_gap_eV": 5.58, "stable_charges": [1, -1], "further_charges_may_be_stable": true, "transition_levels": [{"charges": "+1/-1", "above_valence_band_eV": 1.0, "below_conduction_band_eV": 4.58}]}, "structure": {"cell": {"a": 9.807, "b": 5.519, "c": 17.046, "beta": 124.04}, "sites": [["Ca", "2a", 0, 0, 0], ["Ca", "2d", 0.5, 0, 0.5], ["Ca", "4e", 0.0463, 0.0196, 0.395], ["Ca", "4e", 0.2855, 0.5033, 0.7709], ["Ca", "4e", 0.3773, 0.0183, 0.0715], ["Ta", "4e", 0.174, 0.5079, 0.3358], ["Ta", "4e", 0.3322, 0.5105, 0.1641], ["O", "4e", 0.0458, 0.699, 0.7498], ["O", "4e", 0.1226, 0.6154, 0.4238], ["O", "4e", 0.172, 0.1702, 0.5533], ["O", "4e", 0.1979, 0.7039, 0.6293], ["O", "4e", 0.2236, 0.0923, 0.735], ["O", "4e", 0.2638, 0.2103, 0.4038], ["O", "4e", 0.378, 0.6783, 0.3987], ["O", "4e", 0.4434, 0.6183, 0.1069], ["O", "4e", 0.48, 0.2089, 0.2176]], "relaxed_in": "r²SCAN", "starting_structure": "a calculated one from the Materials Project"}, "ground_state": {"method": "r²SCAN", "program": "our DFT code", "energy_above_hull_meV_per_atom": 0, "magnetic_order": "none"}, "notes_on_the_results": {"notes": ["Charges from +3 to −1 were calculated, in a supercell of 120 atoms whose images lie 11.0 Å apart. There, at one mean-value k-point, away from Γ, VASP relaxed 18 defect structures with PBEsol, and then, with r²SCAN, the best at each charge that the defect held. A relaxation stops, often at its first step in the second functional, once it is predicted to gain under 4 meV more in the first or 8 meV in the second, and that gain is counted. One that runs out of steps may have up to 50 meV left. The size correction (after Kumagai and Oba) uses a static permittivity of 19 to 36 by axis. Of three sites it is on the one that is lowest at a charge of −1, by 0.19 and 0.52 eV in PBEsol. Its other charges were started only there, and on another site its levels may differ. Of the five sites that Ca has, only three were calculated.", "VASP then ran HSE06 on four of the defect's structures and on the perfect cell, with the atoms held. Those are the states that were stable in r²SCAN or might become so, and the hybrid hasn't tested any other charge. The valence-band top is the perfect cell's highest level, moved by r²SCAN's step from its k-point to the true top, and the gap of 5.6 eV is HSE06's by our DFT code. These values leave out spin–orbit coupling, which narrows the ground state's gap by 0.05 eV.", "As the Fermi level rises through the gap, the defect's charge goes from +1 to −1. (+1/−1) lies 1.00 eV above the valence-band top and 4.58 eV below the conduction-band bottom. It takes more than one electron at once, but there the charge 0 lies 0.10 eV higher, so near that a negative U isn't shown.", "Counting from the valence-band top, the study from r²SCAN's energies, in the same gap, has (+1/0) unsettled at 0.48 eV; (0/−1) at 1.26 eV. That study's energy at a charge of 0 isn't plain r²SCAN's, whose self-interaction tends to spread a carrier. The trapped hole's energy is taken from its orbital, as calculated in the same structure without that carrier.", "At a charge of −1, it has 3 O at 1.93 to 2.00 Å, where Ca had 6 O at 2.28 to 2.74 Å (of which 3 O are now 3.25 to 3.55 Å away), and lies 1.0 Å off the site. At a charge of +1, it has 3 O at 1.90 to 2.00 Å, where Ca had 6 O at 2.28 to 2.74 Å (of which 3 O are now 2.95 to 3.51 Å away), and lies 0.7 Å off the site, and one O atom has moved 1.7 Å off its site, and two O have formed a bond of 1.51 Å.", "At a charge of +1, HSE06 leaves a force of 0.8 eV/Å, net of any in the perfect cell, on an atom, so that state might gain up to some tenths of an eV by relaxing. With self-interaction taken out, the study in r²SCAN traps a hole 1.26 eV from the valence-band top, at a charge of 0. Methods can differ by half an eV or more on such a carrier, even on one structure."]}, "run_times": {"this_property": ["Our DFT code, r²SCAN single point (60 atoms, 16 k-points): 13 s on 16 vCPUs (AMD EPYC).", "Our DFT code, HSE06 single point with band energies (60 atoms, 8 k-points, bands at 3 k-points): 5.3 min on 32 vCPUs (AMD EPYC).", "Our DFT code, r²SCAN single point with band energies (60 atoms, 30 k-points, bands at 4 k-points): 22 s on 16 vCPUs (AMD EPYC).", "Our DFT code, r²SCAN DFPT Γ-point phonons, permittivity and Born charges with their ground state (60 atoms, 16 k-points, further k-points of its own for the field's response): 6.3 min on 16 vCPUs (AMD EPYC).", "pydefect, finite-size charge corrections, 30 runs: 2 to 5 s each on 4 vCPUs, summing to 76 s.", "Its runs, timed or not, include those on the perfect crystal, and the semilocal search for the defect's structures."]}}